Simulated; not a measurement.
{"formula": "YRhB4", "space_group": "I4/mmm", "property": "optical response and colour of a metal", "method": {"name": "r²SCAN", "program": "dft", "known_error": "In our tests on 21 metals, its reflectance near 633 nm missed the measured one by 4 percentage points in the median, but by 19 to 28 in copper, TiN and AuAl₂, and in an earlier test by 38 in VN."}, "notes": ["The spectrum is that of independent particles, without local fields or spin–orbit coupling. The free electrons' damping isn't calculated, but taken as 0.1 eV. The transitions between bands are smeared by 0.1 eV, and their lifetimes, which would smooth peaks and dips, are left out.", "A reflectance is a flat surface's at normal incidence, and the colour is that of its mirror reflection in daylight. They and ε are means over polarisations. The film is free-standing and has that mean ε, and the sunlight is AM1.5G. The sphere is far smaller than the wavelength, and a value for a range is a mean over photon energy.", "The lowest plasmon is taken as the first energy at which ε₁ rises through zero with an ε₂ under 2, or under 5 if that zero is sharp. The strongest peak of energy loss can lie far higher. Over 8 eV ε₁ often grazes zero, so the plasmon can be many eV wide, and another zero could have counted. Its energy hasn't been tested against measurement."], "structure": {"cell": {"a": 7.831, "c": 8.491}, "sites": [["Y", "4d", 0, 0.5, 0.25], ["Y", "4e", 0, 0, 0.2851], ["Rh", "8i", 0.2393, 0, 0], ["B", "16l", 0.2346, 0.3923, 0], ["B", "16m", 0.2372, 0.2372, 0.1514]], "relaxed_in": "r²SCAN", "starting_structure": "a guess, made by putting other elements into another crystal's structure, and relaxing or resizing it with learned potentials"}, "values": {"unscreened_plasma_energy_of_free_electrons_eV": 2.73, "least_unscreened_plasma_energy_over_polarisations_eV": 1.95, "polarisation_of_plasmon_and_onset": "across c", "lowest_plasmon_eV": 18.68, "interband_onset_eV": null, "reflectance_percent": {"450 nm": 42, "550 nm": 48, "633 nm": 50, "650 nm": 49}, "permittivity_at_633_nm": {"ε1": 6.2, "ε2": 20}, "interband_ε2": {"0.5 eV": 19, "0.75 eV": 25, "1 eV": 24, "1.25 eV": 19, "1.5 eV": 20, "2 eV": 20, "3 eV": 11, "5 eV": 8.1}, "colour_CIELAB": {"L*": 75, "a*": -1, "b*": 6, "C*": 6}, "sunlight_absorbed_by_an_opaque_piece_percent": 51, "daylight_through_a_10_nm_film_percent": 26, "width_of_hyperbolic_range_eV": 0.0, "absorption_of_a_small_sphere_in_water_um2_per_um3": {"400 to 700 nm": 15, "700 to 1350 nm": 5.1}, "mean_interband_ε2_from_800_to_2500_nm": 21}, "ground_state": {"method": "r²SCAN", "program": "dft", "energy_above_hull_meV_per_atom": 0, "magnetic_order": "none"}, "notes_on_the_results": {"notes": ["The free electrons' plasma energy is 2.73 eV (3.0 across c and 1.9 along c). The plasmon is given for light polarised across c, where the crystal conducts best. That polarisation's ε₁ first rises through zero at 0.59 eV, but with an ε₂ of 24 that is too damped to count as a plasmon. The lowest zero that is sharp, or has little loss, is the plasmon at 18.68 eV.", "Up to 8 eV, the mean ε₂ of the transitions between bands has a local peak of 27 at 0.8 eV. For light polarised across c, the ε₂ of the transitions between bands is already over 1 at 0.3 eV, the lowest energy that is looked at, so no onset is given. A clear window, in which it stays under 1 just above the plasmon, is looked for only where the plasmon lies under 5 eV.", "At 633 nm, depending on the polarisation, it reflects 52% across c and 46% along c, a contrast of 5 points by the unrounded values.", "The absorption of a small sphere of it in water has no strong, clear peak between 0.5 and 5 eV, but rises to 44 μm² per μm³ by 5 eV. The sphere's plasmon needs ε₁ near −3.5 and a small ε₂.", "From 0.33 eV to 0.58 eV, ε₁ is negative for one polarisation and positive for another, and that is the widest of several such stretches. But to count as hyperbolic it has to be larger in size than ε₂ in both, and no such range is 0.05 eV wide. Within that stretch it comes nearest at 0.44 eV, where ε is −24 + 32i across c and 15 + 19i along c."]}, "run_times": {"this_property": ["r²SCAN single point with independent-particle optics (24 atoms, 256 k-points, 207 bands, k·p interpolation between the k-points): 2.3 min on 4 vCPUs (Intel Xeon)."]}}